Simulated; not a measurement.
{"formula": "KInBr3", "space_group": "P-3", "property": "point defect", "of": {"defect": "Br vacancy", "site": ["Br", "6g", 0.086, 0.3898, 0.1243]}, "method": {"name": "r²SCAN+rVV10 supercell at one k-point, searched from several starting structures in PBEsol, corrected for its size, and set against HSE06's band edges", "program": "VASP 6.6.1, with our DFT code for the band edges and the permittivity, and pydefect 0.10.1 for the correction", "known_error": "Seven anion vacancies' levels were 0.6 eV from measured ones on average; formation energies were 0.5 eV off for Schottky and Frenkel pairs, nearly all in halides, and a like calculation of neutral oxygen vacancies was 0.8 eV off."}, "notes": ["The remaining notes are on the crystal's structure and ground state.", "The gap of a halide in r²SCAN+rVV10 is typically 25 to 35% too narrow, by our tests."], "caution": "Some of these results are doubtful; see the notes after them.", "structure": {"cell": {"a": 8.469, "c": 10.733}, "sites": [["K", "2c", 0, 0, 0.2379], ["K", "2d", "1/3", "2/3", 0.3714], ["In", "2d", "1/3", "2/3", 0.7428], ["In", "2d", "1/3", "2/3", 0.997], ["Br", "6g", 0.086, 0.3898, 0.1243], ["Br", "6g", 0.0956, 0.3811, 0.6193]], "relaxed_in": "r²SCAN+rVV10", "starting_structure": "a calculated one from the Materials Project"}, "values": {"host_band_gap_eV": 3.32, "stable_charges": [1, -1], "transition_levels": [{"charges": "+1/-1", "above_valence_band_eV": 2.34, "below_conduction_band_eV": 0.98}], "formation_energy_with_fermi_level_at_valence_band_top_eV": {"+1": -1.3, "0": 1.17, "-1": 3.38}, "formation_energy_with_fermi_level_in_mid_gap_eV": 0.36, "growth_for_these_energies": {"favours_the_defect": "most", "chemical_potentials_from_elements_at_0_K_eV": {"Br": -1.48}, "in_equilibrium_with": ["solid InBr from the Materials Project", "solid KBr from the Materials Project"]}, "opposite_growth": {"chemical_potentials_from_elements_at_0_K_eV": {"Br": -1.14}, "in_equilibrium_with": ["solid KInBr₄ from the Materials Project"], "adds_to_formation_energy_eV": 0.34}, "capture_of_a_carrier": {"charge_before": -1, "captures": "hole", "zero_phonon_line_eV": 2.2, "relaxation_energy_eV": 0.9, "mean_phonon_energy_meV": 13, "huang_rhys_factor": 68.8, "classical_barrier_to_nonradiative_capture_eV": 0.47, "emission_peak_if_radiative_eV": 1.3, "emission_width_at_300_K_eV": 0.51}}, "ground_state": {"method": "r²SCAN+rVV10", "program": "our DFT code", "energy_above_hull_meV_per_atom": 0, "magnetic_order": "none"}, "notes_on_the_results": {"notes": ["Charges from +3 to −1 were calculated, in a supercell of 60 atoms whose images lie 13.7 Å apart. There, at one mean-value k-point, away from Γ, VASP relaxed nine defect structures with PBEsol, and then, with r²SCAN+rVV10, the best at each charge that the defect held. A relaxation stops, often at its first step in the second functional, once it is predicted to gain under 4 meV more in the first or 8 meV in the second, and that gain is counted. One that runs out of steps may have up to 50 meV left. The size correction (after Kumagai and Oba) uses a static permittivity of 6.9 to 7.7 by axis. Of two sites it is on the one that is lowest at a charge of +1, by 0.04 eV in PBEsol. Its other charges were started only there, and on another site its levels may differ.", "Aligned by the mean electrostatic potential, HSE06's valence-band top lies 0.30 eV below r²SCAN+rVV10's, and its conduction-band bottom 0.24 eV above r²SCAN+rVV10's, whose gap is 2.79 eV with the supercell's settings. Unless it is said below, a deep level stays put while those edges move, so its depth changes by that edge's shift.", "The level (+1/−1) takes more than one electron at once (negative U), and there the charge 0 lies 0.14 eV higher.", "At a charge of +1, one In atom nearby moves 1.0 Å away from the site, and then has 3 Br at 2.56 to 2.69 Å and 1 In at 2.72 Å. At a charge of −1, one In atom nearby moves 1.0 Å towards the site, and then has 4 Br at 2.96 to 3.56 Å and 1 In at 3.03 Å.", "At a charge of −1 the defect can capture a hole from the valence-band top, which frees 2.20 eV. The atoms then move, by 9.3 amu^½ Å in mass-weighted distance, and give 0.90 eV to phonons, so the emission peaks at 1.30 eV. Of that relaxation, 0.22 eV is the correction for the cell's size, mostly for the ions' polarisation beyond it. The motion and its forces are only those within the cell. By the forces that set off that motion, the phonons' mean energy is 13 meV, and so the Huang–Rhys factor is 69. That makes the band 0.26 eV wide at half its height in the cold, and 0.51 eV at 300 K. The two states' parabolas cross 0.47 eV up, which is the classical barrier to capture without light. Any error in HSE06's gap passes into these energies. This capture is at the level (0/−1), 2.20 eV above the valence-band top and 1.12 eV below the conduction-band bottom. That isn't among the levels above, since the state at a charge of 0 misses being stable by 0.14 eV where it comes nearest. In that state, with one unpaired electron and 62% of the atoms' spin on two In, its nearest In (at first 2.62 Å away) moves about 0.25 Å inwards. Stiff modes rule the phonons' mean energy, so the Huang–Rhys factor is a lower bound. The hole is taken from its band's edge, though by this method it first traps itself in this crystal, by 0.47 eV, which would lower the zero-phonon line by as much. In our tests in GaN, this method's emission peaks were 0.15 to 0.9 eV too low.", "Br₂ is taken as no richer than at 1000 K and 1 bar, and all else is at 0 K. With the Fermi level less than 1.30 eV above the valence-band top its energy is below zero, so it would form until it had pushed the Fermi level back.", "Only the nearest neighbours are listed, so longer bonds may be left out. HSE06 often makes so wide a gap too narrow, by a few tenths of an eV or, in the widest, by over 2 eV, so levels may lie further from one edge or both than is given, and one just inside the true gap may be missed. The edges' error also passes into the formation energies of charged states, and of those with a shallow or localised carrier."]}, "run_times": {"this_property": ["Our DFT code, r²SCAN single point (20 atoms, 18 k-points): 10 s on 4 vCPUs (AMD EPYC).", "Our DFT code, r²SCAN single point (20 atoms, 72 k-points): 9 s on 16 vCPUs (AMD EPYC).", "Our DFT code, r²SCAN single point with band energies, 2 runs (20 atoms, 18 k-points): 9 s (bands at 14 k-points) and 15 s (bands at 37 k-points) on 16 vCPUs (AMD EPYC).", "Our DFT code, r²SCAN single point with band energies (20 atoms, 18 k-points, bands at 7 k-points): 14 s on 4 vCPUs (AMD EPYC).", "Our DFT code, HSE06 single point (20 atoms, 18 k-points): 53 s on 32 vCPUs (AMD EPYC).", "Our DFT code, r²SCAN single point with band energies (20 atoms, 36 k-points, bands at 4 k-points): 13 s on 4 vCPUs (AMD EPYC).", "Our DFT code, r²SCAN DFPT Γ-point phonons, permittivity and Born charges with their ground state (20 atoms, 24 k-points, further k-points of its own for the field's response): 55 s on 16 vCPUs (AMD EPYC).", "pydefect, finite-size charge corrections, 9 runs: 2 to 3 s each on 4 vCPUs, summing to 21 s.", "Its runs, timed or not, include those on the perfect crystal, and any on an element, but not those behind its hull of competing phases."]}}